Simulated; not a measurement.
{"material": "amorphous Mg₀.₇Lu₀.₃O₁.₁₅ on GaN", "family": "amorphous insulators on GaN and silicon carbide", "design": {"channel": "GaN", "host": "Mg", "guest": "Lu", "share": 0.3, "nitrogen": 0}, "what": "one cell of amorphous Mg₀.₇Lu₀.₃O₁.₁₅", "formula": "Lu16Mg38O62", "method": "Quenched from the melt with the learned potential PET-MAD, which also gave the vibrations, and relaxed with its cell in r²SCAN (our DFT code). The gap with vibrations is from one snapshot, so its difference from the gap at rest is noisy. A gap is at Γ. It passes over one filled level for every 20 anions, and up to as many empty ones that are spread over fewer than ten atoms. The optical permittivity is from r²SCAN in VASP.", "check_against_measurements": {"summary": "Barriers for holes were compared with 18 photoemission values from three groups, mostly of simple oxides on GaN. A change of insulator within one group's values was 0.63 eV off, against 1.03 eV for predicting no change, but among the metal oxides alone it was hardly better than predicting no change. Barriers for electrons failed the same check (1.6 eV off, no better than no change), and oxynitrides, the interface's own dipole and the other properties are unchecked.", "properties": {"barrier for holes": {"bar": "missed, with an error in a change of 0.63 eV, where 0.5 was allowed and predicting no change gives 1.03", "least_change_taken_as_resolved": "0.65 eV"}}, "failed": {"barrier for electrons": "an error in a change of 1.63 eV, against a bar of 0.50 and 1.60 for predicting no change"}}, "known_limit": "Against 12 measured cases on GaN and SiC, ten of this method's conduction edges were within about 0.8 eV, as often high as low. MgO's was about 3 eV too low, and that of an oxide of Al and Ti 1.5 eV too high. So a change in the barrier for electrons between insulators was no better than predicting none.", "caveats": ["By our own rule, a cell is partly crystallised if its cations' strongest Bragg peak is over half a perfect crystal's. Glassy ones have 0.15 to 0.4 of it, and some lie between.", "The hybrid's gaps of these glasses can miss those of real films by about 2 eV either way. Silica's is 9.9 eV against a measured 8.9 (Afanas'ev and Stesmans, 2000), and MgO's barriers on GaN are 2.3 eV for holes and 0.1 for electrons, against a measured 1.2 and 2.8 (Supardan and colleagues, 2019)."], "quench_ps": 13.8, "partly_crystallised": false, "density_g_cm3": 5.318, "optical_permittivity_zz": 3.17, "gap_ev": {"r2scan": 3.402, "hse06": 4.448, "dielectric_dependent_pbe0": 5.79, "dielectric_dependent_pbe0_with_vibrations": 5.497}, "cations": {"Lu": {"anions_around": 5.875, "median_bond_angstrom": 2.214}, "Mg": {"anions_around": 4.421, "median_bond_angstrom": 2.012}}, "largest_force_left_ev_angstrom": 0.038, "structure_from_learned_potential": {"lattice_angstrom": [[11.352, 0.0, 0.0], [0.0, 11.352, 0.0], [0.0, 0.0, 11.352]], "sites_fractional": [["O", 0.1595, 0.0249, 0.0544], ["Lu", 0.4432, 0.1195, 0.2874], ["O", 0.4504, 0.7088, 0.8501], ["O", 0.0952, 0.3788, 0.7449], ["Mg", 0.8235, 0.1739, 0.8187], ["O", 0.2552, 0.802, 0.1238], ["Mg", 0.1389, 0.6319, 0.4587], ["Mg", 0.6758, 0.9688, 0.8877], ["Mg", 0.5549, 0.3538, 0.0984], ["Mg", 0.6573, 0.427, 0.646], ["O", 0.8577, 0.048, 0.1981], ["Mg", 0.104, 0.735, 0.7615], ["O", 0.214, 0.1832, 0.6054], ["Mg", 0.2573, 0.9638, 0.1886], ["O", 0.1416, 0.0652, 0.2965], ["Mg", 0.3016, 0.1159, 0.9744], ["Lu", 0.6491, 0.1591, 0.5645], ["Mg", 0.8103, 0.1856, 0.0944], ["O", 0.7367, 0.22, 0.3849], ["Mg", 0.041, 0.0772, 0.9428], ["O", 0.6233, 0.3749, 0.8079], ["O", 0.321, 0.2281, 0.3939], ["Mg", 0.6112, 0.857, 0.1896], ["Mg", 0.729, 0.9164, 0.6179], ["O", 0.4983, 0.9774, 0.9037], ["Mg", 0.1785, 0.0139, 0.684], ["O", 0.694, 0.1364, 0.9436], ["O", 0.8648, 0.3414, 0.8464], ["Mg", 0.9518, 0.6368, 0.9805], ["O", 0.0188, 0.1398, 0.7853], ["Mg", 0.867, 0.909, 0.0827], ["Mg", 0.3235, 0.3698, 0.9863], ["O", 0.9096, 0.86, 0.3474], ["O", 0.4588, 0.5612, 0.3415], ["O", 0.4913, 0.3132, 0.2524], ["O", 0.8113, 0.5521, 0.0134], ["O", 0.7144, 0.4926, 0.348], ["Lu", 0.3549, 0.6653, 0.2094], ["Mg", 0.8751, 0.1901, 0.4758], ["O", 0.0424, 0.897, 0.6842], ["Mg", 0.5405, 0.0819, 0.0471], ["Mg", 0.9367, 0.0591, 0.6541], ["Mg", 0.8237, 0.6278, 0.7225], ["O", 0.7975, 0.9932, 0.7601], ["Lu", 0.3367, 0.4045, 0.3249], ["Lu", 0.5545, 0.7296, 0.6988], ["Mg", 0.6254, 0.3468, 0.362], ["O", 0.3818, 0.0583, 0.1149], ["O", 0.2747, 0.0675, 0.8134], ["Mg", 0.78, 0.4858, 0.1742], ["O", 0.1637, 0.3198, 0.2458], ["Lu", 0.5011, 0.5168, 0.8398], ["O", 0.3554, 0.9463, 0.3338], ["O", 0.2121, 0.5696, 0.3178], ["Mg", 0.9308, 0.3519, 0.6776], ["Lu", 0.1102, 0.4853, 0.1856], ["O", 0.9375, 0.5085, 0.2473], ["O", 0.967, 0.6402, 0.4456], ["O", 0.3078, 0.9451, 0.5933], ["O", 0.5655, 0.5046, 0.0153], ["Lu", 0.3841, 0.8335, 0.9699], ["Lu", 0.3936, 0.2473, 0.5644], ["O", 0.9841, 0.3273, 0.4819], ["Lu", 0.134, 0.218, 0.4343], ["Mg", 0.1183, 0.1768, 0.147], ["O", 0.2044, 0.7568, 0.8991], ["O", 0.4935, 0.7531, 0.1048], ["O", 0.5954, 0.8093, 0.357], ["O", 0.5364, 0.5479, 0.6523], ["Mg", 0.4291, 0.0119, 0.7364], ["O", 0.9764, 0.211, 0.0448], ["Mg", 0.2239, 0.4789, 0.6859], ["O", 0.4265, 0.7284, 0.5492], ["Mg", 0.1097, 0.8477, 0.0234], ["Lu", 0.0288, 0.3547, 0.9257], ["O", 0.6018, 0.0364, 0.2064], ["Mg", 0.7288, 0.0548, 0.3221], ["Mg", 0.5598, 0.2253, 0.8515], ["O", 0.8253, 0.2093, 0.6426], ["O", 0.9783, 0.7583, 0.106], ["Mg", 0.2331, 0.5919, 0.9493], ["O", 0.3017, 0.5126, 0.1019], ["Lu", 0.8785, 0.4767, 0.4393], ["Lu", 0.6609, 0.6742, 0.0103], ["O", 0.1791, 0.64, 0.6361], ["Lu", 0.4802, 0.8984, 0.4696], ["O", 0.1511, 0.8054, 0.4601], ["Lu", 0.9644, 0.8166, 0.516], ["O", 0.5092, 0.0916, 0.4622], ["O", 0.9514, 0.6916, 0.8198], ["O", 0.6789, 0.6463, 0.819], ["O", 0.0797, 0.5201, 0.0001], ["Mg", 0.271, 0.778, 0.5855], ["O", 0.008, 0.0723, 0.4871], ["O", 0.8214, 0.483, 0.622], ["Mg", 0.6175, 0.6393, 0.3281], ["O", 0.3158, 0.4748, 0.844], ["O", 0.71, 0.8652, 0.0249], ["O", 0.5058, 0.164, 0.7018], ["O", 0.7259, 0.3355, 0.1044], ["Mg", 0.7383, 0.4151, 0.9374], ["O", 0.7704, 0.0217, 0.4952], ["O", 0.5642, 0.9135, 0.6528], ["Lu", 0.8998, 0.7006, 0.2606], ["O", 0.317, 0.4299, 0.533], ["O", 0.1967, 0.2582, 0.9584], ["Mg", 0.436, 0.559, 0.5169], ["O", 0.7256, 0.6786, 0.1971], ["Mg", 0.2172, 0.9598, 0.4311], ["O", 0.8134, 0.7741, 0.6301], ["Mg", 0.9793, 0.0083, 0.3168], ["O", 0.4569, 0.2529, 0.9882], ["Mg", 0.9069, 0.8605, 0.8001], ["Mg", 0.1758, 0.2223, 0.7715], ["O", 0.5705, 0.3317, 0.5276], ["O", 0.9656, 0.9273, 0.9457]]}, "structure_after_r2scan": {"lattice_angstrom": [[11.501, 0.023, -0.025], [0.023, 11.363, -0.017], [-0.025, -0.017, 11.265]], "sites_fractional": [["O", 0.1576, 0.023, 0.0534], ["Lu", 0.443, 0.1203, 0.2861], ["O", 0.4444, 0.7025, 0.8525], ["O", 0.0943, 0.3777, 0.7442], ["Mg", 0.8206, 0.1736, 0.8187], ["O", 0.2561, 0.8016, 0.1257], ["Mg", 0.1391, 0.634, 0.4581], ["Mg", 0.6773, 0.9668, 0.8883], ["Mg", 0.5558, 0.3561, 0.0986], ["Mg", 0.6572, 0.4289, 0.6441], ["O", 0.856, 0.0494, 0.1979], ["Mg", 0.1034, 0.7335, 0.7616], ["O", 0.2154, 0.1819, 0.6036], ["Mg", 0.2561, 0.964, 0.1891], ["O", 0.1402, 0.067, 0.2966], ["Mg", 0.2948, 0.1137, 0.9761], ["Lu", 0.6492, 0.159, 0.5643], ["Mg", 0.8094, 0.187, 0.0945], ["O", 0.7363, 0.2226, 0.3835], ["Mg", 0.0357, 0.0736, 0.9444], ["O", 0.6243, 0.3767, 0.8069], ["O", 0.3191, 0.2273, 0.3906], ["Mg", 0.6102, 0.8575, 0.1897], ["Mg", 0.7311, 0.9153, 0.616], ["O", 0.5003, 0.9692, 0.9035], ["Mg", 0.182, 0.0137, 0.6864], ["O", 0.6917, 0.136, 0.9419], ["O", 0.865, 0.3394, 0.8475], ["Mg", 0.9512, 0.6341, 0.9795], ["O", 0.0234, 0.1396, 0.7865], ["Mg", 0.8666, 0.9075, 0.0839], ["Mg", 0.3227, 0.3672, 0.9891], ["O", 0.915, 0.861, 0.3423], ["O", 0.46, 0.5602, 0.3416], ["O", 0.4911, 0.3138, 0.2526], ["O", 0.8101, 0.5527, 0.0117], ["O", 0.7153, 0.493, 0.3498], ["Lu", 0.3558, 0.6639, 0.21], ["Mg", 0.8734, 0.1897, 0.4756], ["O", 0.0472, 0.8976, 0.6852], ["Mg", 0.5371, 0.0809, 0.0445], ["Mg", 0.9402, 0.0595, 0.6569], ["Mg", 0.8233, 0.6326, 0.72], ["O", 0.7993, 0.9944, 0.7604], ["Lu", 0.3363, 0.4038, 0.3251], ["Lu", 0.5478, 0.7333, 0.7045], ["Mg", 0.6248, 0.3485, 0.3625], ["O", 0.3799, 0.0575, 0.1134], ["O", 0.2797, 0.0711, 0.8129], ["Mg", 0.7805, 0.4859, 0.174], ["O", 0.1609, 0.3216, 0.2475], ["Lu", 0.4955, 0.5135, 0.84], ["O", 0.3544, 0.9488, 0.3348], ["O", 0.214, 0.5701, 0.3188], ["Mg", 0.9292, 0.3518, 0.6772], ["Lu", 0.11, 0.4869, 0.1875], ["O", 0.9376, 0.5077, 0.2472], ["O", 0.9687, 0.6414, 0.4465], ["O", 0.3111, 0.9444, 0.5963], ["O", 0.5662, 0.5069, 0.0137], ["Lu", 0.3828, 0.8313, 0.9721], ["Lu", 0.395, 0.2424, 0.5618], ["O", 0.9821, 0.3272, 0.4834], ["Lu", 0.1323, 0.2184, 0.4344], ["Mg", 0.118, 0.1793, 0.145], ["O", 0.2037, 0.7547, 0.8995], ["O", 0.4934, 0.7523, 0.1051], ["O", 0.5916, 0.8072, 0.3571], ["O", 0.5391, 0.5513, 0.6539], ["Mg", 0.4315, 0.0127, 0.7379], ["O", 0.9743, 0.2092, 0.0448], ["Mg", 0.2226, 0.4757, 0.6834], ["O", 0.4243, 0.7289, 0.5488], ["Mg", 0.109, 0.8446, 0.0247], ["Lu", 0.0288, 0.3521, 0.9249], ["O", 0.5995, 0.0368, 0.2062], ["Mg", 0.7278, 0.0576, 0.3197], ["Mg", 0.5615, 0.2278, 0.8513], ["O", 0.8251, 0.2086, 0.6429], ["O", 0.9792, 0.7546, 0.1063], ["Mg", 0.2317, 0.5887, 0.9476], ["O", 0.3015, 0.5126, 0.1012], ["Lu", 0.8795, 0.4777, 0.4392], ["Lu", 0.6611, 0.6753, 0.0096], ["O", 0.1806, 0.6386, 0.6361], ["Lu", 0.4792, 0.8983, 0.4698], ["O", 0.1541, 0.8071, 0.4605], ["Lu", 0.9695, 0.8209, 0.5133], ["O", 0.5074, 0.0927, 0.463], ["O", 0.9532, 0.6891, 0.8183], ["O", 0.6826, 0.6651, 0.8173], ["O", 0.0795, 0.5184, 0.9995], ["Mg", 0.2713, 0.7779, 0.5877], ["O", 0.0064, 0.0729, 0.4871], ["O", 0.82, 0.4849, 0.6224], ["Mg", 0.617, 0.6381, 0.3276], ["O", 0.3145, 0.4686, 0.8427], ["O", 0.7106, 0.8656, 0.0283], ["O", 0.5076, 0.1635, 0.7023], ["O", 0.7248, 0.3366, 0.104], ["Mg", 0.739, 0.4149, 0.9364], ["O", 0.7671, 0.0218, 0.4917], ["O", 0.5673, 0.9139, 0.6512], ["Lu", 0.8987, 0.6995, 0.2601], ["O", 0.3202, 0.4279, 0.5331], ["O", 0.1955, 0.258, 0.9656], ["Mg", 0.4362, 0.5591, 0.5182], ["O", 0.7257, 0.6786, 0.1981], ["Mg", 0.219, 0.9619, 0.433], ["O", 0.8266, 0.7804, 0.6299], ["Mg", 0.9791, 0.011, 0.3144], ["O", 0.4589, 0.2553, 0.9879], ["Mg", 0.9074, 0.8581, 0.7969], ["Mg", 0.1768, 0.2223, 0.771], ["O", 0.5698, 0.3312, 0.5281], ["O", 0.9635, 0.924, 0.946]]}, "run_times": ["r²SCAN and HSE06 on the channel's crystal in our DFT code (4 atoms): 11 s on 16 vCPUs (Intel Xeon).", "melt, quench and vibrations of the glass with PET-MAD, 6 runs (116 atoms): 1,677 to 2,597 s each on 4 vCPUs (AMD EPYC).", "r²SCAN relaxation of the glass in our DFT code, 6 runs (116 atoms): 289 to 1,128 s each on 16 vCPUs (Intel Xeon).", "levels of the glass in our DFT code, once with HSE06 and twice with dielectric-dependent PBE0, 6 runs (116 atoms): 682 to 1,073 s each on 16 vCPUs (Intel Xeon).", "melt and quench of the insulator on the channel with PET-MAD, 10 runs (306 atoms): 702 to 1,964 s each on 16 vCPUs (AMD EPYC, Intel Xeon).", "r²SCAN relaxation of the stack in our DFT code, 10 runs (396 atoms): 523 to 1,174 s each on 16 vCPUs (Intel Xeon)."]}